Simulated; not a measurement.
{"formula": "ErCuS2", "space_group": "Pnma", "property": "refractive index and optical absorption", "method": {"name": "r²SCAN by independent particles, moved to HSE06's gap, without excitons, local fields, phonons or spin–orbit coupling", "program": "our DFT code"}, "notes": ["The 4f electrons of Er are held in the core, so every transition from or to them is missing, and the real crystal can absorb light below these onsets.", "The onsets share the error of HSE06's gap. In our tests on 80 compounds of Cu or Ag, HSE06 missed the measured gap by 0.35 eV on average, and was usually too narrow.", "The remaining notes are on the crystal's structure and ground state.", "Er is calculated as trivalent, with its 4f electrons held in the core, so their moment and levels are left out. Its PAW file is pslibrary's, regenerated with an added f projector that was set by agreement with VASP.", "r²SCAN puts Cu's and Ag's filled d levels too high, so such a compound's gap is typically 0.6 to 1.1 eV too narrow, and can close."], "structure": {"cell": {"a": 13.278, "b": 3.911, "c": 6.214}, "sites": [["Er", "4c", 0.1341, 0.25, 0.0003], ["Cu", "4c", 0.4556, 0.25, 0.1215], ["S", "4c", 0.2956, 0.25, 0.2595], ["S", "4c", 0.4603, 0.25, 0.744]], "relaxed_in": "r²SCAN", "starting_structure": "a measured one from the Crystallography Open Database"}, "values": {"refractive_index_at_long_wavelengths": 2.58, "electronic_permittivity": 6.65, "refractive_index_at_589_nm": 2.78, "refractive_index_at_589_nm_by_polarisation": {"along a": 2.66, "along b": 2.83, "along c": 2.84}, "birefringence_at_long_wavelengths": 0.119, "birefringence_at_589_nm": 0.178, "abbe_number": null, "onset_of_direct_absorption_at_1_per_μm_eV": 2.97, "onset_above_band_gap_eV": 0.32, "onset_of_direct_absorption_at_10_per_μm_eV": 3.36, "direct_absorption_at_589_nm_per_μm": 0, "efficiency_of_an_ideal_solar_cell_0.5_μm_thick_by_direct_absorption_percent": 4.5}, "ground_state": {"method": "r²SCAN", "program": "our DFT code", "energy_above_hull_meV_per_atom": 0, "magnetic_order_without_4f_moments": "none"}, "notes_on_the_results": {"notes": ["Every transition is moved up by 0.74 eV, which makes the least direct gap 2.73 eV, as in HSE06. The band gap in HSE06 is 2.66 eV, and without phonons nothing is absorbed between the two.", "The transition across r²SCAN's least direct gap, at Γ, is forbidden or nearly so: its Kane energy 2|p|²/m is under 0.01 eV. The first transition at that point whose mean Kane energy is 1 eV or more lies 0.69 eV higher.", "Some polarisation reaches 1 per μm at 2.93 eV, and at 3.06 eV all of them do, a spread of 0.13 eV. By axis, it is first reached at 3.06 eV along a, 2.93 eV along b and 3.00 eV along c.", "Up to 10 eV, the mean ε₂, smoothed, has peaks of 8.4 at 3.9 eV, 6.9 at 5.9 eV and 7.4 at 7.5 eV.", "The mean index rises by 0.1913 from 656 to 486 nm, for an Abbe number of 9.3, which doesn't count, since the crystal absorbs at or near those wavelengths.", "Sunlight (AM1.5G) offers 4.4 mA/cm² above the band gap of 2.66 eV, of which a film 500 nm thick on a mirror, with no reflection at its front, absorbs 2.1 by direct transitions. With only the radiative loss of a perfect absorber with that gap, a film's efficiency would be 4.5%."], "on_the_method": {"known_error": "We have no test with 4f electrons held in the core, and in our tests on 54 other crystals with direct gaps over 1.2 eV, it missed the refractive index measured below the gap by 3% on average."}}, "run_times": {"this_property": ["Our DFT code, HSE06 single point with band energies (16 atoms, 30 k-points, bands at 6 k-points): 2.6 min on 16 vCPUs (AMD EPYC).", "Our DFT code, r²SCAN single point with independent-particle optics, 2 runs (16 atoms, 60 k-points): 28 s (1 k-point for the optics, 46 empty bands) and 8.4 min (83 empty bands) on 4 vCPUs (AMD EPYC).", "Together these used 77 vCPU-minutes."]}}